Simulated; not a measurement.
{"formula": "SrCu4S3", "space_group": "Cmcm", "property": "surface energy and band edges", "of": {"face": "(0 0 1)", "terminations": ["Cu, with S at 0.67 Å beneath it as cut", "SrS, with Cu at 1.23 Å beneath it as cut"]}, "method": {"name": "r²SCAN on a slab, with HSE06 for the band edges that are marked so", "program": "dft", "known_error": "In our tests on ten faces, ionisation energies were on average 0.4 eV off in HSE06 and 0.8 in r²SCAN, and up to 1.1 and 1.7 too low (MgO), and seven faces' affinities 0.3 and 0.4 eV off on average, and up to 0.9 and 1.2; the surface energy is untested."}, "notes": ["The slab's two sides differ, so its energy and stress are their means, and any pair of numbers is in the order of the terminations.", "The slab is bare and stoichiometric. A learned potential (PET-OMat) chose its cut and starting positions, from which r²SCAN relaxed it, with its middle held. A reconstruction may have been missed.", "The remaining notes are on the crystal's structure and ground state.", "r²SCAN puts Cu's and Ag's filled d levels too high, so such a compound's gap is typically 0.6 to 1.1 eV too narrow, and can close."], "caution": "Some of these results are doubtful; see the notes after them.", "structure": {"cell": {"a": 3.881, "b": 14.119, "c": 9.963}, "sites": [["Sr", "4c", 0, 0.2443, 0.25], ["Cu", "8f", 0, 0.0018, 0.6263], ["Cu", "8f", 0, 0.4055, 0.5168], ["S", "4c", 0, 0.5666, 0.25], ["S", "8f", 0, 0.1549, 0.5595]], "relaxed_in": "r²SCAN", "starting_structure": "a guess, made by putting other elements into another crystal's structure, and relaxing or resizing it with learned potentials", "slab": {"atoms": 48, "thickness_A": 29.9, "surface_cell": {"a": 3.88, "b": 7.32, "gamma": 74.6}}}, "values": {"mean_surface_energy_J_per_m2": 0.57, "ionisation_energy_eV": [5.12, 3.31], "electron_affinity_eV": [4.93, 3.11], "ionisation_energy_hse06_eV": [5.77, 3.81], "electron_affinity_hse06_eV": [4.88, 2.91], "mean_tensile_surface_stress_averaged_over_directions_N_per_m": -0.6, "outer_atoms_move_out_from_slab_middle_A": [{"Cu": -0.46}, {"Sr": -0.5, "S": 0.05}]}, "ground_state": {"method": "r²SCAN", "program": "dft", "energy_above_hull_meV_per_atom": 32, "magnetic_order": "none"}, "notes_on_the_results": {"notes": ["Relaxing forms new Cu–S bonds of 2.17 Å in place of severed ones.", "It moves S atoms by up to 1.2 Å, so the values are of a face that has rearranged, and may no longer end as it was cut.", "The cut breaks 10.9 Cu–S (2.36 to 2.49 Å) and 10.9 Sr–S (3.06 to 3.33 Å) bonds per nm², besides 3.6 Cu–Cu (2.46 Å) contacts, for the two new faces together.", "Another cut of this face, which the learned potential puts about as low or lower, wasn't calculated to the end or failed a check."]}, "run_times": {"this_property": ["The learned potential PET-OMat, first guess at the structure, which DFT may not use (16 atoms): 7 s on 4 vCPUs (AMD EPYC).", "The learned potential PET-OMat, screening and relaxations of candidate slabs, 4 runs (at most 128 atoms): from 1.9 min (1 face) to 24 min (14 faces) on 16 vCPUs (AMD EPYC), summing to 31 min.", "r²SCAN relaxation in a fixed cell, 9 runs (cell with vacuum): from 16 s (32 atoms, 18 k-points, 4 steps) to 2.6 min (144 atoms, 6 k-points, 6 steps) on 16 vCPUs, summing to 10 min.", "r²SCAN single point, 14 runs: from 18 s (32 atoms, 4×4×4 k-mesh) to 6.8 min (48 atoms, 112 k-points, cell with vacuum) on 16 vCPUs, summing to 24 min.", "r²SCAN single point, 4 runs: from 25 s (16 atoms, 128 k-points) to 75 s (32 atoms, 15 k-points, cell with vacuum) on 4 vCPUs (Intel Xeon), summing to 3.2 min.", "r²SCAN single point with band energies, 4 runs (cell with vacuum): from 63 s (48 atoms, 84 k-points, bands at 21 k-points) to 5.2 min (96 atoms, 16 k-points, bands at 20 k-points) on 16 vCPUs, summing to 12 min.", "r²SCAN single point with band energies, 2 runs (16 atoms, bands at 1 k-point): 19 s (81 k-points) and 22 s (80 k-points) on 4 vCPUs (Intel Xeon).", "HSE06 single point with band energies (16 atoms, 81 k-points, bands at 2 k-points): 23 s on 16 vCPUs (AMD EPYC).", "HSE06 single point (16 atoms, 81 k-points): 2.4 min on 16 vCPUs (AMD EPYC).", "HSE06 single point, 2 runs (32 atoms, cell with vacuum): 95 s (18 k-points) and 95 s (15 k-points) on 16 vCPUs (AMD EPYC).", "Together these used 23 vCPU-hours.", "These runs were for 4 cuts of its faces together."]}}